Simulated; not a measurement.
{"formula": "Rb2TeSe2", "space_group": "Cmc2_1", "property": "Seebeck coefficient against doping and temperature", "of": {"carriers": "holes"}, "method": {"name": "Boltzmann equation at a constant relaxation time, on r²SCAN's bands with spin–orbit coupling and without rVV10", "program": "The DFT code and BoltzTraP2 26.3.1", "known_error": "In our tests on 18 doped crystals with gaps under 1 eV in r²SCAN, it missed 76 measured coefficients by 24 μV/K in the median, and nine in ten by under 100."}, "notes": ["BoltzTraP2 interpolated the bands from 423 k-points that symmetry leaves distinct, and misses further points near the edges by about 1 meV.", "Each mass is that of one parabolic band with as many holes and the same conductivity or Seebeck coefficient. Those are of the holes alone, and count the undoped crystal's own among them.", "The values without an axis are for grains of all orientations side by side.", "While one sign of carrier conducts, the coefficient depends on how the relaxation time changes with energy, and not on its length. The second set of values has scattering in proportion to the density of states, which in doped crystals missed measurements by more, nearly always falling short, and sometimes had the wrong sign.", "The highest power factor is sought among the dopings of 10¹⁷ to 10²¹ per cm³ that give the coefficient the carriers' own sign, and leave the Fermi level within 0.5 eV of the gap.", "Doping only moves the Fermi level in the static crystal's bands, which is crude at 10²¹ per cm³. Phonon drag and polarons are left out, and whether the crystal can be so doped or so heated isn't calculated.", "The remaining notes are on the crystal's structure and ground state.", "Without spin–orbit coupling, a narrow gap in r²SCAN+rVV10 of a compound of Sb, Te, Hg or Tl can be too wide as well as too narrow."], "caution": "Some of these results are doubtful; see the notes after them.", "values": {"net_doping_per_cm3": [1e+18, 1e+19, 1e+20, 1e+21], "seebeck_coefficient_microvolt_per_K": {"300 K": [585, 388, 206, 66], "600 K": [682, 485, 290, 111], "900 K": [64, 512, 332, 141]}, "seebeck_coefficient_with_scattering_by_density_of_states_microvolt_per_K": {"300 K": [500, 304, 129, 32], "600 K": [611, 416, 224, 65], "900 K": [-346, 418, 276, 95]}, "seebeck_coefficient_by_axis_microvolt_per_K": {"a": {"300 K": [579, 382, 200, 67], "600 K": [681, 485, 291, 118], "900 K": [-127, 506, 339, 153]}, "b": {"300 K": [600, 403, 215, 49], "600 K": [672, 474, 276, 82], "900 K": [658, 503, 305, 104]}, "c": {"300 K": [582, 386, 206, 74], "600 K": [688, 491, 296, 117], "900 K": [123, 520, 338, 146]}}, "conductivity_over_relaxation_time_1e18_per_ohm_m_s": {"300 K": [0.021, 0.2, 1.9, 14], "600 K": [0.015, 0.15, 1.5, 12], "900 K": [0.026, 0.12, 1.2, 9.7]}, "conductivity_over_relaxation_time_by_axis_1e18_per_ohm_m_s": {"a": {"300 K": [0.023, 0.23, 2.0, 14], "600 K": [0.016, 0.16, 1.6, 13], "900 K": [0.038, 0.13, 1.3, 11]}, "b": {"300 K": [0.013, 0.13, 1.3, 9.1], "600 K": [0.0099, 0.098, 0.95, 6.9], "900 K": [0.0089, 0.071, 0.69, 5.1]}, "c": {"300 K": [0.026, 0.26, 2.3, 18], "600 K": [0.019, 0.19, 1.9, 16], "900 K": [0.032, 0.16, 1.5, 13]}}, "undoped_seebeck_coefficient_microvolt_per_K": {"600 K": -505, "900 K": -393}, "undoped_seebeck_coefficient_with_scattering_by_density_of_states_microvolt_per_K": {"600 K": -762, "900 K": -557}, "undoped_seebeck_coefficient_by_axis_microvolt_per_K": {"a": {"600 K": -676, "900 K": -495}, "b": {"600 K": 884, "900 K": 634}, "c": {"600 K": -446, "900 K": -357}}, "undoped_conductivity_over_relaxation_time_1e18_per_ohm_m_s": {"600 K": 0.0008, "900 K": 0.033}, "undoped_conductivity_over_relaxation_time_by_axis_1e18_per_ohm_m_s": {"a": {"600 K": 0.0014, "900 K": 0.056}, "b": {"600 K": 0.00013, "900 K": 0.0043}, "c": {"600 K": 0.0009, "900 K": 0.038}}, "undoped_carriers_of_each_sign_per_cm3": {"600 K": 1.2e+16, "900 K": 5.5e+17}, "fermi_level_below_the_valence_band_top_eV": {"300 K": [-0.11, -0.05, 0.02, 0.14], "600 K": [-0.29, -0.17, -0.05, 0.11], "900 K": [-0.47, -0.31, -0.13, 0.08]}, "conductivity_mass_in_electron_masses": {"300 K": [1.4, 1.4, 1.5, 2.0], "600 K": [1.9, 1.9, 1.9, 2.4], "900 K": [2.4, 2.4, 2.4, 2.9]}, "seebeck_mass_in_electron_masses": {"300 K": [2.0, 2.0, 2.2, 2.3], "600 K": [2.2, 2.2, 2.2, 2.0], "900 K": [2.0, 2.0, 2.0, 1.9]}, "highest_power_factor_over_relaxation_time_1e10_W_per_m_K2_s": {"300 K": 8.9, "600 K": 17, "900 K": 21}, "doping_at_that_power_factor_per_cm3": {"300 K": 3e+20, "600 K": 4e+20, "900 K": 6e+20}, "seebeck_coefficient_at_that_power_factor_microvolt_per_K": {"300 K": 142, "600 K": 170, "900 K": 184}, "gap_of_these_bands_eV": 0.99}, "structure": {"cell": {"a": 7.917, "b": 10.927, "c": 7.972}, "sites": [["Rb", "4a", 0, 0.0767, 0], ["Rb", "4a", 0, 0.3996, 0.2], ["Te", "4a", 0, 0.279, 0.6419], ["Se", "8b", 0.2544, 0.1609, 0.3386]], "relaxed_in": "r²SCAN+rVV10", "starting_structure": "a calculated one from the Materials Cloud three-dimensional crystals database, as copied in the data set Massive Atomic Diversity"}, "ground_state": {"method": "r²SCAN+rVV10", "program": "dft", "energy_above_hull_meV_per_atom": 0, "magnetic_order": "none"}, "notes_on_the_results": {"notes": ["The undoped crystal's own electrons and holes change the coefficient by 10 μV/K or more up to 10¹⁹ per cm³ at 900 K, and the second set's often at heavier doping and lower temperature too. Those values hang on the gap, and on giving electrons and holes the same relaxation time. r²SCAN usually makes a gap too narrow. HSE06 gives these bands a gap of 1.41 eV.", "The bands have a gap of 0.99 eV, against a gap of 1.04 eV without spin–orbit coupling.", "Within 0.3 eV of their top, the valence bands have maxima at a point near k = (0, 1, 0.21) (2 valleys). Here k is in the reciprocal axes of the conventional cell. Valleys with a barrier of under 15 meV between them count as one.", "The undoped values hang on the gap, and the coefficient above all on the assumption that electrons and holes have the same relaxation time. At 600 K they hold only for a perfect crystal, since a real one's defects can outnumber so few carriers. At 300 K the gap is too wide for the sums to give them."]}, "run_times": {"this_property": ["r²SCAN single point, 2 runs (10 atoms): 19 s (128 k-points) and 21 s (32 k-points) on 4 vCPUs (Intel Xeon).", "r²SCAN single point with band energies, 2 runs (10 atoms, 32 k-points): 10 s (bands at 53 k-points) and 10 s (bands at 40 k-points) on 16 vCPUs (Intel Xeon).", "r²SCAN+SOC single point with band energies, 4 runs (10 atoms, 32 k-points): from 25 s (bands at 32 k-points) to 98 s (bands at 156 k-points) on 16 vCPUs (AMD EPYC), summing to 4.2 min.", "BoltzTraP2, band interpolation and Boltzmann transport (10 atoms, 14 bands, 423 irreducible k-points): 10 s on 4 vCPUs (Intel Xeon).", "BoltzTraP2, band interpolation and search for valleys (10 atoms, 14 bands, 423 irreducible k-points): 7 s on 4 vCPUs (Intel Xeon).", "Together these used 76 vCPU-minutes."]}}